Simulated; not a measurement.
{"formula": "CoRh2GeO6", "space_group": "R3", "property": "effective masses", "method": {"name": "r²SCAN+U without spin–orbit coupling or phonons, as the bare bands' conductivity masses, averaged over each edge's carriers at 300 K", "program": "The DFT code and BoltzTraP2 26.3.1"}, "notes": ["A carrier's mass is the harmonic mean over directions.", "The distance to the next band is the least at one k-point, among the states within 0.1 eV of the edge.", "A density-of-states mass is that of one band with both spins which would hold as many carriers.", "The moments are held in their order, which a real crystal may have lost at 300 K. Another order, even of nearly the same energy, can halve or double a heavy mass.", "These masses can depend strongly on the U, and with the same U two codes differed by a quarter in one of our tests. Real carriers in such a crystal may hop as small polarons, which are left out.", "Coordinates of k are in the reciprocal axes of the conventional cell.", "The remaining notes are on the crystal's structure and ground state.", "In our tests on oxides, the gap in r²SCAN with a U missed measured ones by 0.5 eV on average, and was about as often too wide as too narrow.", "r²SCAN+U can choose the wrong magnetic order, or give one to a crystal that really has none."], "caution": "Some of these results are doubtful; see the notes after them.", "structure": {"cell": {"a": 5.083, "c": 13.714}, "sites": [["Co", "3a", 0, 0, 0], ["Rh", "3a", 0, 0, 0.2037], ["Rh", "3a", 0, 0, 0.7062], ["Ge", "3a", 0, 0, 0.5076], ["O", "9b", 0.0024, 0.7115, 0.6033], ["O", "9b", 0.0066, 0.3606, 0.7788]], "relaxed_in": "r²SCAN+U (U = 2.3 eV on Co)", "starting_structure": "a calculated one from the Alexandria database"}, "values": {"electron_mass_mₑ": 1.6, "electron_masses_by_direction_mₑ": {"in the ab plane": 1.3, "along c": 2.5}, "electron_density_of_states_mass_mₑ": 3.3, "effective_density_of_conduction_states_at_300_K_per_cm3": 1.5e+20, "conduction_bottom_at": "zone-boundary point k = (0, 0.5, 1)", "distance_to_the_next_conduction_band_of_its_spin_eV": 0.53, "distance_to_the_conduction_bottom_of_the_other_spin_eV": 0.0, "hole_mass_mₑ": 5.6, "hole_masses_by_direction_mₑ": {"in the ab plane": 7.0, "along c": 4.0}, "hole_density_of_states_mass_mₑ": 10, "effective_density_of_valence_states_at_300_K_per_cm3": 8.2e+20, "valence_top_at": "near k = (0, 0, 1.12)", "distance_to_the_next_valence_band_of_its_spin_eV": 0.0, "distance_to_the_valence_top_of_the_other_spin_eV": 0.1}, "ground_state": {"method": "r²SCAN+U", "program": "dft", "energy_above_hull_meV_per_atom": 31, "magnetic_order": "ferromagnetic", "kind_of_order_is_decided_in_this_method": false}, "notes_on_the_results": {"notes": ["HSE06 puts the valence top near k = (0.5, −0.25, 0.75), so the holes' masses may differ from these.", "The gap of these bands, 1.61 eV, is well under HSE06's, 3.01, but HSE06 can overstate the gaps of such compounds, so either may be the nearer.", "The remaining notes are on the crystal's structure and ground state.", "The magnetic order is undecided, since the lowest states are too close to rank with confidence.", "The gap depends on the order: in r²SCAN+U and on the same k-points, another state, with opposed spins and no net moment, has a gap that is 0.05 eV wider."], "on_the_method": {"known_error": "We have no test on magnets or on bands as narrow as its holes', whose masses depend strongly on the functional and the U, and whose real carriers often hop as small polarons."}}, "run_times": {"this_property": ["r²SCAN+U single point with band energies, 5 runs (10 atoms, 8×8×8 k-mesh, spin-polarised): from 16 s (bands at 90 k-points) to 29 s (bands at 320 k-points) on 16 vCPUs (AMD EPYC), summing to 2.0 min.", "BoltzTraP2, band interpolation and Boltzmann transport (10 atoms, 10 bands, 618 irreducible k-points): 23 s on 4 vCPUs (AMD EPYC).", "Together these used 34 vCPU-minutes."]}}